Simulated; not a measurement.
{"formula": "Ba2PbB2S6", "space_group": "C2/m", "property": "spin–orbit splittings at the band edges", "method": {"name": "r²SCAN with spin–orbit coupling", "program": "dft", "known_error": "In our tests on 11 semiconductors with no atom heavier than tellurium, r²SCAN's split-off energies were typically 5% under the measured ones (in Carrier and Wei, arXiv:cond-mat/0403409), while its gaps are usually too narrow, and its spin splittings have had only one test against measurement (Sakano et al., arXiv:1205.3005)."}, "notes": ["The bands, and so the gap, were made self-consistent with spin–orbit coupling, with no atom moved.", "The crystal has an inversion, which with time reversal keeps every level twofold, so no band's spins are split.", "Coordinates of k are in the reciprocal axes of the conventional cell.", "The remaining notes are on the crystal's structure and ground state.", "With spin–orbit coupling a gap in r²SCAN+rVV10 is usually too narrow, so it needn't be nearer the real one than the gap without."], "caution": "The crystal's structure or ground state is in some doubt; see the notes after the results.", "structure": {"cell": {"a": 11.527, "b": 6.554, "c": 8.111, "beta": 118.07}, "sites": [["Ba", "4i", 0.206, 0, 0.7089], ["Pb", "2a", 0, 0, 0], ["B", "4i", 0.4621, 0, 0.2601], ["S", "4i", 0.2836, 0, 0.1525], ["S", "8j", 0.0537, 0.2621, 0.3156]], "relaxed_in": "r²SCAN+rVV10", "starting_structure": "a calculated one from the Alexandria database"}, "values": {"r²SCAN_gap_without_the_coupling_eV": 1.57, "r²SCAN_gap_with_the_coupling_eV": 1.44, "valence_top_at": "near k = (0, 0.51, 0.49)", "conduction_bottom_at": "zone-boundary point k = (1, 0, −0.5)", "valence_spin_splitting_meV": 0, "valence_spin_splitting_coefficient_α_eV_Å": 0, "conduction_spin_splitting_meV": 0, "conduction_spin_splitting_coefficient_α_eV_Å": 0}, "ground_state": {"method": "r²SCAN+rVV10", "program": "dft", "energy_above_hull_meV_per_atom": 50, "magnetic_order": "none"}, "notes_on_the_results": {"notes": ["Without the coupling, neither edge is a threefold level that lies clear of the other bands, so no split-off energy is given.", "The remaining notes are on the crystal's structure and ground state.", "Spin–orbit coupling narrows the gap in r²SCAN+rVV10 little, if at all. In our tests on such compounds of Pb, Bi or Po, that gap was typically 20 to 30% narrower than HSE06's, which may itself be too wide."]}, "run_times": {"this_property": ["r²SCAN single point, 2 runs (11 atoms): 9 s (36 k-points) and 20 s (144 k-points) on 4 vCPUs (Intel Xeon).", "r²SCAN single point with band energies (11 atoms, 36 k-points, bands at 81 k-points): 7 s on 16 vCPUs (Intel Xeon).", "r²SCAN single point with band energies, 2 runs (11 atoms, 36 k-points): 10 s (bands at 15 k-points) and 17 s (bands at 39 k-points) on 4 vCPUs (Intel Xeon).", "r²SCAN+SOC single point with band energies (11 atoms, 36 k-points, with a search for the band edges over many further k-points): 22 s on 16 vCPUs (Intel Xeon).", "Together these used 11 vCPU-minutes."]}}